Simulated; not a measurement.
{"material": "amorphous Si₁₉Sb₆Te₅₁.₈Se₂₃.₂", "family": "chalcogenide glasses", "design": {"Ge": 0, "As": 0, "Sb": 6, "Si": 19, "Ga": 0, "chalcogens": {"Te": 69, "Se": 31}}, "nominal_atomic_percent": {"Si": 19, "Sb": 6, "Te": 51.75, "Se": 23.25}, "method": "One small cell of this glass, which a learned potential quenched from the melt. r²SCAN-D3 in the DFT code relaxed the atoms without spin, in a cell whose volume the potential had set, and HSE06 was run on the result. A gap lies between a cell's highest filled and lowest empty levels at Γ. The gap without tail states leaves about four orbitals per hundred atoms out of each band. The formation energy is from the elements' crystals, with no correction. The quench is many orders of magnitude faster than any real melt's, and the glass has no hydrogen or pores, so a deposited film may be denser or lighter. This composition may crystallise or unmix when it is really melted. In tests r²SCAN-D3 lowered the potential's resting cells by 20 to 75 meV/atom, so the potential's structures are approximate. No glass with Sb and without Ge was compared with measurements. In such selenides this potential has given Sb four Se at 2.72 Å, where measured Ge–Ga–Sb–Se glasses have three at 2.58 Å, so this network may be its artefact.", "check_against_measurements": "None of these values has been checked against measurements.", "atoms_in_the_cell": {"Sb": 4, "Se": 18, "Si": 15, "Te": 40}, "shows_crystalline_order": false, "formation_energy_ev_per_atom": -0.091, "r2scan_gap_ev": 0.185, "r2scan_gap_without_tail_states_ev": 1.21, "hse06_gap_ev": 0.386, "hse06_gap_without_tail_states_ev": 1.641, "relaxation": {"converged": true, "steps": 11, "energy_change_ev": -1.873, "largest_force_left_ev_per_angstrom": 0.05}, "structure_from_the_learned_potential": {"cubic_cell_side_angstrom": 13.983, "positions_angstrom": {"Sb": [[6.948, 8.008, 7.516], [3.299, 10.949, 10.676], [3.869, 1.503, 4.105], [6.66, 1.918, 9.371]], "Se": [[2.995, 0.478, 11.937], [11.494, 6.287, 13.479], [1.229, 6.411, 12.827], [6.119, 2.673, 11.818], [13.513, 3.002, 13.131], [11.963, 12.808, 4.337], [7.111, 6.614, 12.184], [0.815, 12.007, 10.468], [12.143, 12.87, 0.842], [0.563, 13.364, 6.692], [10.266, 10.029, 2.689], [6.622, 10.508, 1.725], [3.737, 3.953, 3.186], [3.181, 3.819, 13.597], [8.495, 7.212, 1.764], [2.449, 8.516, 10.271], [8.678, 13.409, 2.529], [13.858, 5.205, 2.223]], "Si": [[5.441, 9.464, 0.044], [12.972, 0.692, 7.705], [3.864, 2.599, 11.778], [1.633, 0.102, 10.113], [0.619, 8.22, 11.58], [11.966, 4.44, 12.208], [6.79, 6.351, 0.472], [13.019, 3.253, 1.37], [10.669, 12.286, 2.503], [4.61, 3.148, 1.248], [10.231, 9.46, 7.572], [6.955, 8.913, 12.268], [8.602, 9.457, 1.245], [13.562, 6.576, 0.421], [13.43, 13.318, 2.674]], "Te": [[1.673, 12.087, 2.828], [4.721, 0.651, 1.558], [0.426, 1.661, 2.77], [2.731, 0.248, 7.837], [4.555, 7.322, 1.057], [6.736, 13.54, 6.405], [12.152, 9.136, 5.952], [9.395, 7.393, 8.736], [6.312, 9.922, 10.084], [13.569, 1.593, 9.993], [8.638, 0.222, 0.071], [11.259, 11.144, 9.194], [13.71, 10.11, 13.005], [6.55, 1.975, 5.12], [9.779, 3.175, 12.01], [7.807, 13.438, 10.202], [10.532, 2.949, 1.555], [12.623, 7.847, 10.028], [13.84, 8.835, 1.457], [7.009, 3.922, 1.092], [5.042, 12.14, 4.721], [6.642, 12.923, 12.656], [8.216, 10.234, 6.304], [9.134, 3.333, 9.322], [1.071, 6.345, 6.176], [7.155, 5.889, 5.553], [12.636, 2.801, 6.332], [1.494, 10.011, 4.684], [10.015, 4.343, 3.899], [10.699, 13.494, 7.792], [4.632, 5.061, 6.382], [2.794, 3.837, 9.861], [9.786, 2.281, 5.717], [5.032, 5.288, 9.1], [9.276, 9.806, 12.825], [1.472, 3.65, 6.492], [3.449, 10.895, 13.511], [12.827, 5.068, 9.912], [12.297, 6.4, 5.947], [3.694, 10.375, 6.332]]}}, "structure_relaxed_by_dft": {"cubic_cell_side_angstrom": 13.983, "positions_angstrom": {"Sb": [[6.887, 8.072, 7.541], [3.59, 10.844, 10.493], [3.744, 1.41, 4.249], [6.903, 1.799, 9.563]], "Se": [[3.019, 0.553, 11.766], [11.485, 6.332, 13.422], [1.297, 6.535, 12.849], [6.131, 2.774, 11.873], [13.496, 3.058, 13.173], [11.976, 12.88, 4.287], [7.346, 6.585, 12.311], [0.982, 11.89, 10.358], [11.981, 13.025, 0.793], [0.374, 13.23, 6.83], [10.205, 10.202, 2.842], [6.664, 10.621, 1.66], [3.559, 3.856, 3.286], [3.198, 3.737, 13.733], [8.505, 7.309, 1.944], [2.572, 8.483, 10.162], [8.639, 13.647, 2.543], [13.953, 5.34, 2.173]], "Si": [[5.583, 9.47, 13.96], [12.729, 0.627, 7.708], [3.875, 2.722, 11.787], [1.469, 0.085, 10.141], [0.742, 8.315, 11.54], [11.947, 4.47, 12.202], [6.862, 6.398, 0.575], [13.071, 3.355, 1.409], [10.551, 12.44, 2.511], [4.644, 3.116, 1.415], [10.292, 9.308, 7.327], [7.21, 8.883, 12.302], [8.651, 9.529, 1.316], [13.544, 6.678, 0.345], [13.39, 13.374, 2.568]], "Te": [[1.7, 12.251, 2.527], [4.969, 0.672, 1.781], [0.573, 1.636, 2.537], [2.461, 0.361, 7.787], [4.591, 7.369, 0.951], [6.756, 13.348, 6.312], [12.196, 8.708, 5.722], [9.423, 7.249, 8.517], [6.543, 9.892, 10.136], [13.209, 1.291, 10.11], [8.733, 0.121, 13.96], [11.056, 11.019, 9.064], [13.859, 10.31, 12.909], [5.986, 2.065, 5.882], [9.752, 3.282, 12.135], [8.29, 13.55, 10.661], [10.568, 3.031, 1.666], [12.735, 7.74, 10.059], [13.541, 8.957, 1.347], [7.005, 3.966, 1.198], [5.005, 11.946, 4.792], [6.625, 12.791, 12.707], [8.244, 10.07, 6.053], [9.271, 3.377, 9.309], [1.021, 5.923, 5.93], [6.752, 6.149, 5.273], [12.475, 2.619, 6.142], [1.887, 9.896, 3.942], [9.792, 4.439, 3.967], [10.502, 13.345, 7.664], [4.465, 5.26, 6.477], [2.905, 4.174, 9.94], [9.544, 2.626, 5.973], [5.38, 5.09, 9.1], [9.472, 9.819, 12.963], [1.537, 3.248, 6.608], [3.609, 10.898, 13.327], [12.959, 4.993, 9.91], [12.289, 6.006, 6.37], [3.001, 10.726, 6.341]]}}, "run_times": ["a learned potential's quench at 0.5 K/ps in LAMMPS, 4 melts to a run, 4 runs (400 atoms): 5,514 to 6,146 s each on 4 vCPUs (AMD EPYC).", "a learned potential's quench of 6 small cells in LAMMPS (77 atoms): 187 s on 4 vCPUs (AMD EPYC).", "r²SCAN-D3 relaxation, 6 runs (77 to 82 atoms): 105 to 981 s each on 16 vCPUs (AMD EPYC, Intel Xeon).", "r²SCAN-D3 single point, 6 runs (77 to 82 atoms): 13 to 35 s each on 16 vCPUs (AMD EPYC, Intel Xeon).", "HSE06 single point, 6 runs (77 to 82 atoms): 43 to 91 s each on 16 vCPUs (Intel Xeon)."]}